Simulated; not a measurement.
{"material": "monolayer WSi₂N₄ on Mo(110)", "family": "contacts to monolayer semiconductors", "design": {"channel": "WSi2N4", "contact": "Mo", "face": null}, "system": "monolayer WSi₂N₄ on Mo(110)", "channel": "WSi₂N₄", "contact": "Mo", "contact_structure": "bcc", "contact_face": "(110)", "method": "One unstrained sheet on a slab of the contact, relaxed in r²SCAN+rVV10 by our DFT code, with 0.1 eV of Gaussian smearing, from a structure that the learned potential PET-MAD had chosen and relaxed. The free sheet's HSE06 band edges, with spin–orbit shifts from r²SCAN in VASP, are placed by the electrostatic potential at the sheet's innermost atoms. The values are the cells' weighted mean.", "check_against_measurements": {"summary": "Against published spectra of 18 monolayers on clean conductors (such as those of Bruix et al.), hole barriers were 0.20 eV off (root mean square, and 0.64 at worst), and the change from one channel to another 0.13 eV off, while three monolayer transistors' electron barriers (Xing et al. and Liu et al.) were 0.16 to 0.63 eV under the calculated ones. The change from one contact to another is much less sure: in those spectra it was 0.23 eV off, no better than predicting no change (0.20), and in devices, mostly of thicker flakes that were calculated as one sheet, it was 0.34 eV off against 0.42, a gain that rests on one laboratory's series, with only 5 of 14 large calculated changes measured at half their size or more. One more measured contact gave no result, as its relaxation didn't settle. A later comparison, with one spectrum each of MoSSe, WSSe, PtTe₂, phosphorene, arsenene and PbI₂ (such as that of Sakano et al.), was worse: their hole barriers were 0.38 eV off (0.73 for phosphorene), and a change of channel 0.41 eV, against 0.73 for predicting none. Beyond those, only the dichalcogenides of Mo and W, PtSe₂, InSe and GaSe were compared. The other properties, the metallic compounds and most of the other contacts weren't.", "properties": {"electron barrier": {"bar": "missed, with an error of 0.23 eV in a change of contact in spectra, against 0.20 for predicting no change, though it met the bar in devices and, over all the spectra, for a change of channel", "least_change_taken_as_resolved": "0.45 eV"}, "hole barrier": {"bar": "missed, with an error of 0.23 eV in a change of contact in spectra, against 0.20 for predicting no change, though it met the bar in devices and, over all the spectra, for a change of channel", "least_change_taken_as_resolved": "0.45 eV"}}, "failed": {"a barrier's change between two contacts, against spectra": "an error in a change of 0.23 eV, against a bar of 0.40 and 0.20 for predicting no change, though it beat that against devices"}}, "limits": "This is an ideal, clean and static contact to an undoped sheet, unlike a metal that is evaporated straight onto one. The free sheet's edges are moved rigidly, which leaves out the contact's screening of the gap and the mixing of their states. Barriers read from transistors can be far lower. Only pure Fe, Co and Ni have spin, and no charge density wave is looked for. The sheet can shift one thin slab's work function by up to about 0.3 eV.", "caution": "Some of these results are doubtful; see the notes after them.", "definitions": "The electron barrier is the sheet's conduction edge less the Fermi level, and the hole barrier the Fermi level less its valence edge. The spacing is between the two facing planes of atoms. The work of separation parts the two without letting either relax.", "free_sheet": {"structure": "MoSi₂N₄ type (α₁)", "lattice_A": [2.892, 2.892], "ionisation_energy_eV": 5.548, "electron_affinity_eV": 2.854}, "values": {"electron_barrier_eV": 0.304, "hole_barrier_eV": 2.39, "work_function_of_slab_underside_eV": 4.854, "vacuum_level_change_on_adding_sheet_eV": -1.687, "rigid_work_of_separation_J_per_m2": 0.85, "spacing_between_outer_planes_A": 2.405}, "cells": [{"contact_thickness": "4 planes", "contact_strains": [-0.0194, -0.0392], "area_A2": 72.42, "weight": 0.5, "values": {"electron_barrier_eV": 0.299, "hole_barrier_eV": 2.395, "work_function_of_slab_underside_eV": 4.879, "vacuum_level_change_on_adding_sheet_eV": -1.718, "rigid_work_of_separation_J_per_m2": 0.84, "spacing_between_outer_planes_A": 2.404}, "largest_force_eV_per_A": 0.025, "structure_from_learned_potential": {"cell_A": [[0.0, 5.009, 0.0], [-14.459, 0.0, 0.0], [0.0, 0.0, 30.142]], "symbols": ["W", "N", "Si", "N", "N", "Si", "N", "W", "N", "Si", "N", "N", "Si", "N", "W", "N", "Si", "N", "N", "Si", "N", "W", "N", "Si", "N", "N", "Si", "N", "W", "N", "Si", "N", "N", "Si", "N", "W", "N", "Si", "N", "N", "Si", "N", "W", "N", "Si", "N", "N", "Si", "N", "W", "N", "Si", "N", "N", "Si", "N", "W", "N", "Si", "N", "N", "Si", "N", "W", "N", "Si", "N", "N", "Si", "N", "Mo", "Mo", "Mo", "Mo", "Mo", "Mo", "Mo", "Mo", "Mo", "Mo", "Mo", "Mo", "Mo", "Mo", "Mo", "Mo", "Mo", "Mo", "Mo", "Mo", "Mo", "Mo", "Mo", "Mo", "Mo", "Mo", "Mo", "Mo", "Mo", "Mo", "Mo", "Mo", "Mo", "Mo", "Mo", "Mo", "Mo", "Mo", "Mo", "Mo", "Mo", "Mo", "Mo", "Mo"], "positions_A": [[-17.947, 2.636, 19.619], [-17.948, 4.302, 20.886], [-17.949, 4.297, 22.618], [-16.506, 3.459, 23.123], [-17.944, 4.312, 18.335], [-17.964, 4.326, 16.643], [-16.512, 3.47, 16.086], [-19.395, 5.145, 19.624], [-19.393, 6.812, 20.891], [-19.394, 6.804, 22.622], [-17.949, 5.966, 23.124], [-19.399, 6.824, 18.345], [-19.416, 6.848, 16.652], [-17.973, 6.01, 16.101], [-15.053, 2.619, 19.625], [-15.06, 4.29, 20.891], [-15.06, 4.292, 22.622], [-13.615, 3.458, 23.132], [-15.047, 4.283, 18.342], [-15.052, 4.266, 16.65], [-13.592, 3.403, 16.116], [-16.499, 5.132, 19.619], [-16.504, 6.8, 20.886], [-16.505, 6.798, 22.618], [-15.061, 5.962, 23.127], [-16.493, 6.804, 18.334], [-16.509, 6.801, 16.643], [-15.052, 5.934, 16.096], [-12.165, 2.615, 19.64], [-12.169, 4.288, 20.904], [-12.168, 4.293, 22.634], [-10.72, 3.462, 23.141], [-12.162, 4.275, 18.359], [-12.154, 4.246, 16.666], [-10.7, 3.423, 16.137], [-13.609, 5.118, 19.633], [-13.615, 6.791, 20.898], [-13.614, 6.796, 22.628], [-12.168, 5.964, 23.138], [-13.604, 6.778, 18.352], [-13.6, 6.75, 16.661], [-12.142, 5.908, 16.131], [-9.277, 2.629, 19.643], [-9.275, 4.299, 20.908], [-9.274, 4.298, 22.637], [-7.824, 3.466, 23.138], [-9.28, 4.299, 18.363], [-9.277, 4.293, 16.668], [-7.833, 3.484, 16.137], [-10.721, 5.125, 19.643], [-10.722, 6.797, 20.908], [-10.721, 6.799, 22.637], [-9.272, 5.969, 23.142], [-10.721, 6.79, 18.363], [-10.713, 6.769, 16.668], [-9.265, 5.957, 16.139], [-6.384, 2.642, 19.633], [-6.38, 4.308, 20.898], [-6.381, 4.301, 22.628], [-4.934, 3.465, 23.127], [-6.391, 4.319, 18.354], [-6.402, 4.341, 16.661], [-4.963, 3.518, 16.119], [-7.832, 5.142, 19.64], [-7.828, 6.81, 20.904], [-7.827, 6.804, 22.634], [-6.378, 5.971, 23.133], [-7.837, 6.816, 18.361], [-7.841, 6.826, 16.666], [-6.401, 6.013, 16.13], [-2.632, 4.473, 13.672], [-1.307, 2.315, 13.662], [0.01, 0.132, 13.694], [-5.24, 3.912, 13.771], [-3.94, 1.658, 13.724], [-7.878, 3.567, 13.804], [-6.551, 1.216, 13.795], [-10.54, 3.284, 13.798], [-9.212, 0.924, 13.805], [-13.152, 2.907, 13.744], [-11.853, 0.613, 13.781], [-1.972, 0.911, 11.522], [-0.657, 3.643, 11.522], [-13.802, 1.366, 11.522], [-4.601, 0.455, 11.522], [-3.286, 3.187, 11.522], [-7.23, 0.0, 11.522], [-5.915, 2.732, 11.522], [-9.859, 4.554, 11.522], [-8.544, 2.277, 11.522], [-12.488, 4.098, 11.522], [-11.173, 1.821, 11.522], [-1.314, 2.277, 9.213], [0.0, 0.0, 9.213], [-13.145, 2.732, 9.213], [-3.943, 1.821, 9.213], [-2.629, 4.554, 9.213], [-6.572, 1.366, 9.213], [-5.258, 4.098, 9.213], [-9.201, 0.911, 9.213], [-7.887, 3.643, 9.213], [-11.83, 0.455, 9.213], [-10.516, 3.187, 9.213], [-0.657, 3.643, 7.0], [-13.802, 1.366, 7.0], [-12.488, 4.098, 7.0], [-3.286, 3.187, 7.0], [-1.972, 0.911, 7.0], [-5.915, 2.732, 7.0], [-4.601, 0.455, 7.0], [-8.544, 2.277, 7.0], [-7.23, 0.0, 7.0], [-11.173, 1.821, 7.0], [-9.859, 4.554, 7.0]]}, "structure_after_dft": {"cell_A": [[0.0, 5.009, 0.0], [-14.459, 0.0, 0.0], [0.0, 0.0, 30.142]], "symbols": ["W", "N", "Si", "N", "N", "Si", "N", "W", "N", "Si", "N", "N", "Si", "N", "W", "N", "Si", "N", "N", "Si", "N", "W", "N", "Si", "N", "N", "Si", "N", "W", "N", "Si", "N", "N", "Si", "N", "W", "N", "Si", "N", "N", "Si", "N", "W", "N", "Si", "N", "N", "Si", "N", "W", "N", "Si", "N", "N", "Si", "N", "W", "N", "Si", "N", "N", "Si", "N", "W", "N", "Si", "N", "N", "Si", "N", "Mo", "Mo", "Mo", "Mo", "Mo", "Mo", "Mo", "Mo", "Mo", "Mo", "Mo", "Mo", "Mo", "Mo", "Mo", "Mo", "Mo", "Mo", "Mo", "Mo", "Mo", "Mo", "Mo", "Mo", "Mo", "Mo", "Mo", "Mo", "Mo", "Mo", "Mo", "Mo", "Mo", "Mo", "Mo", "Mo", "Mo", "Mo", "Mo", "Mo", "Mo", "Mo", "Mo", "Mo"], "positions_A": [[-17.971, 2.612, 19.622], [-17.974, 4.279, 20.875], [-17.974, 4.274, 22.611], [-16.531, 3.436, 23.111], [-17.964, 4.288, 18.364], [-17.979, 4.309, 16.624], [-16.52, 3.44, 16.164], [-19.418, 5.122, 19.62], [-19.417, 6.788, 20.873], [-19.418, 6.78, 22.609], [-17.975, 5.942, 23.106], [-19.422, 6.801, 18.364], [-19.436, 6.833, 16.619], [-17.979, 5.999, 16.171], [-15.074, 2.591, 19.646], [-15.081, 4.263, 20.893], [-15.082, 4.269, 22.627], [-13.636, 3.434, 23.124], [-15.066, 4.255, 18.394], [-15.067, 4.234, 16.673], [-13.616, 3.372, 16.177], [-16.522, 5.104, 19.634], [-16.529, 6.775, 20.883], [-16.528, 6.776, 22.618], [-15.084, 5.939, 23.118], [-16.511, 6.776, 18.384], [-16.521, 6.776, 16.663], [-15.068, 5.898, 16.171], [-12.186, 2.588, 19.65], [-12.186, 4.26, 20.9], [-12.187, 4.268, 22.633], [-10.739, 3.436, 23.125], [-12.186, 4.25, 18.395], [-12.176, 4.217, 16.663], [-10.726, 3.396, 16.187], [-13.629, 5.091, 19.65], [-13.632, 6.764, 20.899], [-13.634, 6.772, 22.632], [-12.187, 5.939, 23.126], [-13.626, 6.752, 18.396], [-13.619, 6.719, 16.669], [-12.169, 5.878, 16.184], [-9.3, 2.605, 19.643], [-9.295, 4.274, 20.893], [-9.294, 4.273, 22.627], [-7.846, 3.441, 23.114], [-9.304, 4.274, 18.388], [-9.302, 4.268, 16.651], [-7.858, 3.462, 16.189], [-10.743, 5.1, 19.647], [-10.741, 6.77, 20.898], [-10.74, 6.775, 22.631], [-9.292, 5.943, 23.121], [-10.745, 6.764, 18.391], [-10.738, 6.742, 16.654], [-9.289, 5.933, 16.189], [-6.407, 2.618, 19.628], [-6.402, 4.285, 20.879], [-6.403, 4.277, 22.613], [-4.958, 3.44, 23.105], [-6.417, 4.295, 18.378], [-6.428, 4.324, 16.641], [-4.984, 3.51, 16.184], [-7.855, 5.117, 19.637], [-7.849, 6.786, 20.887], [-7.848, 6.78, 22.62], [-6.401, 5.945, 23.108], [-7.863, 6.791, 18.386], [-7.867, 6.805, 16.65], [-6.428, 5.996, 16.191], [-2.65, 4.481, 13.699], [-1.336, 2.314, 13.679], [-0.028, 0.122, 13.72], [-5.236, 3.943, 13.808], [-3.948, 1.68, 13.755], [-7.894, 3.58, 13.838], [-6.555, 1.242, 13.835], [-10.546, 3.258, 13.821], [-9.227, 0.918, 13.835], [-13.175, 2.879, 13.76], [-11.861, 0.578, 13.793], [-1.972, 0.911, 11.554], [-0.657, 3.643, 11.554], [-13.802, 1.366, 11.554], [-4.601, 0.455, 11.554], [-3.286, 3.187, 11.554], [-7.23, 0.0, 11.554], [-5.915, 2.732, 11.554], [-9.859, 4.554, 11.554], [-8.544, 2.277, 11.554], [-12.488, 4.098, 11.554], [-11.173, 1.821, 11.554], [-1.314, 2.277, 9.27], [0.0, 0.0, 9.27], [-13.145, 2.732, 9.27], [-3.943, 1.821, 9.27], [-2.629, 4.554, 9.27], [-6.572, 1.366, 9.27], [-5.258, 4.098, 9.27], [-9.201, 0.911, 9.27], [-7.887, 3.643, 9.27], [-11.83, 0.455, 9.27], [-10.516, 3.187, 9.27], [-0.657, 3.643, 7.057], [-13.802, 1.366, 7.057], [-12.488, 4.098, 7.057], [-3.286, 3.187, 7.057], [-1.972, 0.911, 7.057], [-5.915, 2.732, 7.057], [-4.601, 0.455, 7.057], [-8.544, 2.277, 7.057], [-7.23, 0.0, 7.057], [-11.173, 1.821, 7.057], [-9.859, 4.554, 7.057]]}}, {"contact_thickness": "5 planes", "contact_strains": [-0.0194, -0.0392], "area_A2": 72.42, "weight": 0.5, "values": {"electron_barrier_eV": 0.31, "hole_barrier_eV": 2.384, "work_function_of_slab_underside_eV": 4.828, "vacuum_level_change_on_adding_sheet_eV": -1.655, "rigid_work_of_separation_J_per_m2": 0.861, "spacing_between_outer_planes_A": 2.405}, "largest_force_eV_per_A": 0.029, "structure_from_learned_potential": {"cell_A": [[0.0, 5.009, 0.0], [-14.459, 0.0, 0.0], [0.0, 0.0, 32.429]], "symbols": ["W", "N", "Si", "N", "N", "Si", "N", "W", "N", "Si", "N", "N", "Si", "N", "W", "N", "Si", "N", "N", "Si", "N", "W", "N", "Si", "N", "N", "Si", "N", "W", "N", "Si", "N", "N", "Si", "N", "W", "N", "Si", "N", "N", "Si", "N", "W", "N", "Si", "N", "N", "Si", "N", "W", "N", "Si", "N", "N", "Si", "N", "W", "N", "Si", "N", "N", "Si", "N", "W", "N", "Si", "N", "N", "Si", "N", "Mo", "Mo", "Mo", "Mo", "Mo", "Mo", "Mo", "Mo", "Mo", "Mo", "Mo", "Mo", "Mo", "Mo", "Mo", "Mo", "Mo", "Mo", "Mo", "Mo", "Mo", "Mo", "Mo", "Mo", "Mo", "Mo", "Mo", "Mo", "Mo", "Mo", "Mo", "Mo", "Mo", "Mo", "Mo", "Mo", "Mo", "Mo", "Mo", "Mo", "Mo", "Mo", "Mo", "Mo", "Mo", "Mo", "Mo", "Mo", "Mo", "Mo", "Mo", "Mo", "Mo", "Mo", "Mo"], "positions_A": [[-17.945, 2.634, 21.906], [-17.946, 4.301, 23.173], [-17.948, 4.295, 24.904], [-16.504, 3.458, 25.41], [-17.942, 4.31, 20.622], [-17.962, 4.325, 18.93], [-16.511, 3.468, 18.373], [-19.394, 5.144, 21.911], [-19.391, 6.81, 23.178], [-19.393, 6.802, 24.909], [-17.948, 5.965, 25.411], [-19.398, 6.822, 20.632], [-19.414, 6.846, 18.939], [-17.972, 6.008, 18.388], [-15.052, 2.617, 21.912], [-15.059, 4.288, 23.178], [-15.058, 4.29, 24.909], [-13.614, 3.456, 25.42], [-15.046, 4.281, 20.629], [-15.05, 4.264, 18.937], [-13.591, 3.401, 18.404], [-16.498, 5.13, 21.906], [-16.503, 6.798, 23.173], [-16.503, 6.797, 24.905], [-15.06, 5.96, 25.414], [-16.492, 6.802, 20.621], [-16.508, 6.799, 18.93], [-15.05, 5.932, 18.384], [-12.164, 2.613, 21.927], [-12.167, 4.286, 23.192], [-12.166, 4.291, 24.921], [-10.718, 3.46, 25.429], [-12.161, 4.274, 20.646], [-12.153, 4.244, 18.953], [-10.699, 3.421, 18.425], [-13.608, 5.116, 21.92], [-13.614, 6.789, 23.185], [-13.612, 6.794, 24.915], [-12.166, 5.962, 25.425], [-13.603, 6.776, 20.639], [-13.599, 6.748, 18.948], [-12.141, 5.906, 18.419], [-9.276, 2.628, 21.93], [-9.274, 4.297, 23.195], [-9.272, 4.296, 24.924], [-7.823, 3.465, 25.426], [-9.278, 4.297, 20.65], [-9.276, 4.291, 18.955], [-7.832, 3.482, 18.425], [-10.72, 5.124, 21.93], [-10.721, 6.795, 23.195], [-10.719, 6.798, 24.924], [-9.27, 5.967, 25.429], [-10.72, 6.788, 20.65], [-10.712, 6.768, 18.956], [-9.264, 5.955, 18.427], [-6.383, 2.64, 21.92], [-6.378, 4.306, 23.185], [-6.379, 4.299, 24.915], [-4.932, 3.463, 25.414], [-6.389, 4.318, 20.642], [-6.401, 4.339, 18.948], [-4.962, 3.517, 18.406], [-7.83, 5.14, 21.927], [-7.826, 6.808, 23.192], [-7.825, 6.803, 24.921], [-6.377, 5.969, 25.42], [-7.836, 6.814, 20.648], [-7.84, 6.824, 18.953], [-6.4, 6.012, 18.418], [-2.632, 4.473, 15.958], [-1.307, 2.316, 15.948], [0.01, 0.134, 15.982], [-5.241, 3.911, 16.059], [-3.941, 1.657, 16.011], [-7.878, 3.566, 16.094], [-6.551, 1.215, 16.084], [-10.539, 3.284, 16.088], [-9.212, 0.923, 16.095], [-13.151, 2.908, 16.032], [-11.852, 0.613, 16.07], [-1.972, 0.911, 13.806], [-0.657, 3.643, 13.806], [-13.802, 1.366, 13.806], [-4.601, 0.455, 13.806], [-3.286, 3.187, 13.806], [-7.23, 0.0, 13.806], [-5.915, 2.732, 13.806], [-9.859, 4.554, 13.806], [-8.544, 2.277, 13.806], [-12.488, 4.098, 13.806], [-11.173, 1.821, 13.806], [-1.314, 2.277, 11.501], [0.0, 0.0, 11.501], [-13.145, 2.732, 11.501], [-3.943, 1.821, 11.501], [-2.629, 4.554, 11.501], [-6.572, 1.366, 11.501], [-5.258, 4.098, 11.501], [-9.201, 0.911, 11.501], [-7.887, 3.643, 11.501], [-11.83, 0.455, 11.501], [-10.516, 3.187, 11.501], [-0.657, 3.643, 9.216], [-13.802, 1.366, 9.216], [-12.488, 4.098, 9.216], [-3.286, 3.187, 9.216], [-1.972, 0.911, 9.216], [-5.915, 2.732, 9.216], [-4.601, 0.455, 9.216], [-8.544, 2.277, 9.216], [-7.23, 0.0, 9.216], [-11.173, 1.821, 9.216], [-9.859, 4.554, 9.216], [0.0, 0.0, 7.0], [-13.145, 2.732, 7.0], [-11.83, 0.455, 7.0], [-2.629, 4.554, 7.0], [-1.314, 2.277, 7.0], [-5.258, 4.098, 7.0], [-3.943, 1.821, 7.0], [-7.887, 3.643, 7.0], [-6.572, 1.366, 7.0], [-10.516, 3.187, 7.0], [-9.201, 0.911, 7.0]]}, "structure_after_dft": {"cell_A": [[0.0, 5.009, 0.0], [-14.459, 0.0, 0.0], [0.0, 0.0, 32.429]], "symbols": ["W", "N", "Si", "N", "N", "Si", "N", "W", "N", "Si", "N", "N", "Si", "N", "W", "N", "Si", "N", "N", "Si", "N", "W", "N", "Si", "N", "N", "Si", "N", "W", "N", "Si", "N", "N", "Si", "N", "W", "N", "Si", "N", "N", "Si", "N", "W", "N", "Si", "N", "N", "Si", "N", "W", "N", "Si", "N", "N", "Si", "N", "W", "N", "Si", "N", "N", "Si", "N", "W", "N", "Si", "N", "N", "Si", "N", "Mo", "Mo", "Mo", "Mo", "Mo", "Mo", "Mo", "Mo", "Mo", "Mo", "Mo", "Mo", "Mo", "Mo", "Mo", "Mo", "Mo", "Mo", "Mo", "Mo", "Mo", "Mo", "Mo", "Mo", "Mo", "Mo", "Mo", "Mo", "Mo", "Mo", "Mo", "Mo", "Mo", "Mo", "Mo", "Mo", "Mo", "Mo", "Mo", "Mo", "Mo", "Mo", "Mo", "Mo", "Mo", "Mo", "Mo", "Mo", "Mo", "Mo", "Mo", "Mo", "Mo", "Mo", "Mo"], "positions_A": [[-17.966, 2.611, 21.907], [-17.97, 4.278, 23.159], [-17.969, 4.273, 24.895], [-16.526, 3.436, 25.396], [-17.96, 4.288, 20.649], [-17.974, 4.308, 18.909], [-16.514, 3.442, 18.453], [-19.414, 5.122, 21.905], [-19.413, 6.788, 23.158], [-19.413, 6.78, 24.893], [-17.97, 5.942, 25.39], [-19.418, 6.8, 20.651], [-19.431, 6.831, 18.909], [-17.975, 5.999, 18.456], [-15.069, 2.591, 21.931], [-15.077, 4.263, 23.178], [-15.077, 4.269, 24.913], [-13.632, 3.434, 25.411], [-15.061, 4.255, 20.681], [-15.062, 4.235, 18.96], [-13.61, 3.374, 18.465], [-16.518, 5.104, 21.919], [-16.525, 6.775, 23.168], [-16.524, 6.776, 24.903], [-15.08, 5.94, 25.404], [-16.507, 6.775, 20.668], [-16.515, 6.777, 18.945], [-15.061, 5.898, 18.458], [-12.181, 2.589, 21.937], [-12.181, 4.261, 23.187], [-12.182, 4.269, 24.921], [-10.734, 3.436, 25.412], [-12.18, 4.25, 20.682], [-12.17, 4.219, 18.95], [-10.721, 3.396, 18.474], [-13.624, 5.092, 21.937], [-13.628, 6.764, 23.185], [-13.63, 6.772, 24.919], [-12.182, 5.939, 25.414], [-13.62, 6.752, 20.682], [-13.614, 6.721, 18.955], [-12.162, 5.881, 18.472], [-9.295, 2.605, 21.93], [-9.29, 4.274, 23.18], [-9.289, 4.273, 24.914], [-7.84, 3.44, 25.4], [-9.3, 4.274, 20.676], [-9.298, 4.269, 18.94], [-7.855, 3.463, 18.473], [-10.738, 5.1, 21.935], [-10.736, 6.771, 23.185], [-10.735, 6.775, 24.919], [-9.286, 5.943, 25.407], [-10.74, 6.765, 20.68], [-10.732, 6.743, 18.946], [-9.287, 5.933, 18.473], [-6.403, 2.617, 21.912], [-6.397, 4.285, 23.163], [-6.398, 4.276, 24.898], [-4.954, 3.439, 25.389], [-6.412, 4.295, 20.662], [-6.423, 4.322, 18.924], [-4.979, 3.506, 18.467], [-7.85, 5.117, 21.922], [-7.843, 6.786, 23.172], [-7.843, 6.78, 24.906], [-6.396, 5.945, 25.393], [-7.858, 6.791, 20.67], [-7.863, 6.804, 18.932], [-6.422, 5.995, 18.474], [-2.644, 4.479, 15.986], [-1.332, 2.308, 15.962], [-0.027, 0.116, 16.008], [-5.232, 3.943, 16.092], [-3.94, 1.681, 16.041], [-7.891, 3.581, 16.12], [-6.554, 1.243, 16.117], [-10.548, 3.26, 16.103], [-9.223, 0.918, 16.116], [-13.179, 2.877, 16.049], [-11.868, 0.58, 16.08], [-1.972, 0.911, 13.838], [-0.657, 3.643, 13.838], [-13.802, 1.366, 13.838], [-4.601, 0.455, 13.838], [-3.286, 3.187, 13.838], [-7.23, 0.0, 13.838], [-5.915, 2.732, 13.838], [-9.859, 4.554, 13.838], [-8.544, 2.277, 13.838], [-12.488, 4.098, 13.838], [-11.173, 1.821, 13.838], [-1.314, 2.277, 11.555], [0.0, 0.0, 11.555], [-13.145, 2.732, 11.555], [-3.943, 1.821, 11.555], [-2.629, 4.554, 11.555], [-6.572, 1.366, 11.555], [-5.258, 4.098, 11.555], [-9.201, 0.911, 11.555], [-7.887, 3.643, 11.555], [-11.83, 0.455, 11.555], [-10.516, 3.187, 11.555], [-0.657, 3.643, 9.269], [-13.802, 1.366, 9.269], [-12.488, 4.098, 9.269], [-3.286, 3.187, 9.269], [-1.972, 0.911, 9.269], [-5.915, 2.732, 9.269], [-4.601, 0.455, 9.269], [-8.544, 2.277, 9.269], [-7.23, 0.0, 9.269], [-11.173, 1.821, 9.269], [-9.859, 4.554, 9.269], [0.0, 0.0, 7.066], [-13.145, 2.732, 7.066], [-11.83, 0.455, 7.066], [-2.629, 4.554, 7.066], [-1.314, 2.277, 7.066], [-5.258, 4.098, 7.066], [-3.943, 1.821, 7.066], [-7.887, 3.643, 7.066], [-6.572, 1.366, 7.066], [-10.516, 3.187, 7.066], [-9.201, 0.911, 7.066]]}}], "notes_on_the_results": {"notes": ["some of the sheet's atoms lie about a bond's length from the contact's, so mixed states may lie in its gap"]}, "run_times": ["starting structure from the learned potential PET-MAD, 2 runs (114 to 125 atoms): 106 to 139 s each on 16 vCPUs (AMD EPYC).", "r²SCAN+rVV10 relaxation in our DFT code, 2 runs (114 to 125 atoms): 340 to 404 s each on 60 vCPUs (AMD EPYC).", "r²SCAN+rVV10 single point in our DFT code, 2 runs (114 to 125 atoms): 207 to 229 s each on 60 vCPUs (AMD EPYC).", "r²SCAN+rVV10 single points on the whole and its two parts in our DFT code, 2 runs (114 to 125 atoms): 133 to 243 s each on 60 vCPUs (AMD EPYC)."]}